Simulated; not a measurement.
{"formula": "LaPdPtIn", "space_group": "P-3m1", "property": "Bader charges", "method": {"name": "r²SCAN, with Bader's analysis of the density", "program": "our DFT code", "known_error": "In our tests on over 100 crystals, our DFT code's and VASP's mean charges of an element differed by 0.01 e in the median, and by about 0.3 e at most, in perchlorates, where our DFT code's match a calculation with all the electrons."}, "notes": ["Sites are numbered by element in the order of the structure's list, and are given only where an element's atoms differ by 0.05 e or more.", "A Bader charge is not an oxidation state: in a salt it's usually smaller, and in an alloy it also counts how the atoms share the space.", "Our own script averages the atoms' charges, and gives any maximum of the density on a bond between two like atoms of a non-metal or metalloid to those atoms.", "Electrons between the atoms, as in an electride, count as an atom's unless the density has a maximum there.", "The values leave out spin–orbit coupling."], "structure": {"cell": {"a": 4.645, "c": 9.461}, "sites": [["La", "2d", "1/3", "2/3", 0.2441], ["Pd", "2d", "1/3", "2/3", 0.5721], ["Pt", "2d", "1/3", "2/3", 0.914], ["In", "1a", 0, 0, 0], ["In", "1b", 0, 0, 0.5]], "relaxed_in": "r²SCAN", "starting_structure": "a calculated one from the Open Quantum Materials Database"}, "values": {"mean_charges_e": {"La": 1.59, "Pd": -0.8, "Pt": -1.21, "In": 0.43}, "charges_of_unlike_sites_e": {"In1": 0.56, "In2": 0.29}, "mean_basin_volumes_Å3": {"La": 21.3, "Pd": 21.8, "Pt": 25.0, "In": 20.3}}, "ground_state": {"method": "r²SCAN", "program": "our DFT code", "energy_above_hull_meV_per_atom": 17, "magnetic_order": "none"}, "run_times": {"this_property": ["Our DFT code, r²SCAN single point with Bader charges (8 atoms, 576 k-points): 13 s on 4 vCPUs (AMD EPYC)."]}}